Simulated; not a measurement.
{"formula": "Ag2PS3", "space_group": "P2_12_12_1", "property": "spin–orbit splittings at the band edges", "method": {"name": "r²SCAN with spin–orbit coupling", "program": "dft", "known_error": "In our tests on 11 semiconductors with no atom heavier than tellurium, r²SCAN's split-off energies were typically 5% under the measured ones (in Carrier and Wei, arXiv:cond-mat/0403409), while its gaps are usually too narrow, and its spin splittings have had only one test against measurement (Sakano et al., arXiv:1205.3005)."}, "notes": ["The bands, and so the gap, were made self-consistent with spin–orbit coupling, with no atom moved.", "Coordinates of k are in the reciprocal axes of the conventional cell.", "The remaining notes are on the crystal's structure and ground state.", "r²SCAN puts Cu's and Ag's filled d levels too high, so such a compound's gap is typically 0.6 to 1.1 eV too narrow, and can close."], "values": {"r²SCAN_gap_without_the_coupling_eV": 1.88, "r²SCAN_gap_with_the_coupling_eV": 1.86, "valence_top_at": "near k = (0.42, 0.17, 0)", "conduction_bottom_at": "near k = (0, 0, 0.25)", "valence_spin_splitting_meV": 23, "valence_spin_splitting_coefficient_α_eV_Å": 0.18, "conduction_spin_splitting_meV": 2}, "structure": {"cell": {"a": 6.293, "b": 11.113, "c": 14.146}, "sites": [["Ag", "4a", -0.0275, 0.1884, 0.3877], ["Ag", "4a", 0.0849, 0.1438, 0.6091], ["Ag", "4a", 0.0944, 0.8768, 0.6363], ["Ag", "4a", 0.2108, 0.7934, 0.3769], ["P", "4a", 0.0692, 0.5025, 0.4581], ["P", "4a", 0.1124, 0.4702, 0.2984], ["S", "4a", 0.086, 0.166, 0.0341], ["S", "4a", 0.1056, 0.8628, 0.991], ["S", "4a", 0.139, 0.4868, 0.0156], ["S", "4a", 0.1809, 0.9685, 0.2606], ["S", "4a", 0.2164, 0.3845, 0.7511], ["S", "4a", 0.235, 0.6904, 0.7872]], "relaxed_in": "r²SCAN", "starting_structure": "a measured one from the Crystallography Open Database"}, "ground_state": {"method": "r²SCAN", "program": "dft", "energy_above_hull_meV_per_atom": 0, "magnetic_order": "none"}, "notes_on_the_results": {"notes": ["Without the coupling, the conduction edge at Γ has three levels within 285 meV. With it, the second pair of levels there lies 225 meV higher than the first, and the third 285 meV higher. The closest fit to one threefold level has a split-off energy of 11 meV. That doesn't count as a value, since unrelated levels can fit so small an energy by chance.", "Without the coupling, the valence edge isn't a threefold level that lies clear of the other bands, so it gets no split-off energy.", "Spins at the valence edge: the band's two branches lie 23 meV apart. The edge lies 0.126 Å⁻¹ from the zone-boundary point k = (0.5, 0, 0), where time reversal makes them meet, and 6.6 meV higher than the band there. Near that point they part by 2αk, with a linear coefficient α of 0.18 eV Å along [1 0 0] and next to nothing across it. The edge's offset is partly in a direction with less splitting, and parts the levels only as 0.083 Å⁻¹ would at the largest α. The spins keep mostly to one axis, along [1 0 0]. Their component along it makes up 100% of their squared length, with each direction of k weighted by its splitting squared. Rashba's pattern makes up 0% of the spins' squared length, with the same weights.", "Spins at the conduction edge: the band's two branches lie 1.8 meV apart. The edge lies 0.111 Å⁻¹ from Γ, where time reversal makes them meet, and 3.6 meV lower than the band there. That is more than the splitting, so the edge has been moved by something else, and no linear coefficient describes it."]}, "run_times": {"this_property": ["r²SCAN+SOC single point with band energies (48 atoms, 12 k-points, with a search for the band edges over many further k-points): 9.9 min on 16 vCPUs (AMD EPYC)."]}}